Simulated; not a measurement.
{"formula": "Ta5W3", "space_group": "Cmmm", "property": "optical response and colour of a metal", "method": {"name": "r²SCAN", "program": "dft", "known_error": "In our tests on 21 metals, its reflectance near 633 nm missed the measured one by 4 percentage points in the median, but by 19 to 28 in copper, TiN and AuAl₂, and in an earlier test by 38 in VN."}, "notes": ["The spectrum is that of independent particles, without local fields or spin–orbit coupling. The free electrons' damping isn't calculated, but taken as 0.1 eV. The transitions between bands are smeared by 0.1 eV, and their lifetimes, which would smooth peaks and dips, are left out.", "A reflectance is a flat surface's at normal incidence, and the colour is that of its mirror reflection in daylight. They and ε are means over polarisations. The film is free-standing and has that mean ε, and the sunlight is AM1.5G. The sphere is far smaller than the wavelength, and a value for a range is a mean over photon energy.", "The lowest plasmon is taken as the first energy at which ε₁ rises through zero with an ε₂ under 2, or under 5 if that zero is sharp. The strongest peak of energy loss can lie far higher. Over 8 eV ε₁ often grazes zero, so the plasmon can be many eV wide, and another zero could have counted. Its energy hasn't been tested against measurement."], "values": {"unscreened_plasma_energy_of_free_electrons_eV": 7.23, "least_unscreened_plasma_energy_over_polarisations_eV": 6.88, "polarisation_of_plasmon_and_onset": "along a", "lowest_plasmon_eV": 23.66, "interband_onset_eV": null, "reflectance_percent": {"450 nm": 48, "550 nm": 46, "633 nm": 50, "650 nm": 52}, "permittivity_at_633_nm": {"ε1": -1.5, "ε2": 14}, "interband_ε2": {"0.5 eV": 56, "0.75 eV": 18, "1 eV": 12, "1.25 eV": 12, "1.5 eV": 15, "2 eV": 14, "3 eV": 17, "5 eV": 17}, "plasmonic_quality_−ε1/ε2_at_633_nm": 0.1, "colour_CIELAB": {"L*": 74, "a*": 2, "b*": -1, "C*": 2}, "sunlight_absorbed_by_an_opaque_piece_percent": 35, "daylight_through_a_10_nm_film_percent": 28, "width_of_hyperbolic_range_eV": 0.0, "absorption_of_a_small_sphere_in_water_um2_per_um3": {"400 to 700 nm": 14, "700 to 1350 nm": 5.4}, "mean_interband_ε2_from_800_to_2500_nm": 18}, "structure": {"cell": {"a": 6.493, "b": 9.155, "c": 4.596}, "sites": [["Ta", "2a", 0, 0, 0], ["Ta", "4e", 0.25, 0.25, 0], ["Ta", "4h", 0.2545, 0, 0.5], ["W", "2b", 0.5, 0, 0], ["W", "4j", 0, 0.2479, 0.5]], "relaxed_in": "r²SCAN", "starting_structure": "a calculated one from the Alexandria database"}, "ground_state": {"method": "r²SCAN", "program": "dft", "energy_above_hull_meV_per_atom": 20, "magnetic_order": "none"}, "notes_on_the_results": {"notes": ["The free electrons' plasma energy is 7.23 eV (7.8 along a, 6.9 along b and 7.0 along c). The plasmon is given for light polarised along a, where the crystal conducts best. That polarisation's ε₁ first rises through zero at 2.04 eV, but with an ε₂ of 15 that is too damped to count as a plasmon. The lowest zero that is sharp, or has little loss, is the plasmon at 23.66 eV.", "Up to 8 eV, the mean ε₂ of the transitions between bands has local peaks of 17 at 3.0 eV and 19 at 5.3 eV. For light polarised along a, the ε₂ of the transitions between bands is already over 1 at 0.3 eV, the lowest energy that is looked at, so no onset is given. A clear window, in which it stays under 1 just above the plasmon, is looked for only where the plasmon lies under 5 eV.", "The absorption of a small sphere of it in water has no strong, clear peak between 0.5 and 5 eV. The sphere's plasmon needs ε₁ near −3.5 and a small ε₂.", "From 5.27 eV to 5.32 eV, ε₁ is negative for one polarisation and positive for another. But to count as hyperbolic it has to be larger in size than ε₂ in both, and no such range is 0.05 eV wide. Within that stretch it comes nearest at 5.30 eV, where ε is −0.26 + 18i along a, −0.12 + 19i along b and 0.34 + 20i along c.", "The remaining notes are on the crystal's structure and ground state.", "Another structure of this formula, one from OQMD in space group P4/mmm, lies 18 meV per atom below the crystal."]}, "run_times": {"this_property": ["r²SCAN single point with independent-particle optics (8 atoms, 420 k-points, 210-point k-mesh for the optics, 137 bands, k·p interpolation between the k-points): 2.9 min on 4 vCPUs (Intel Xeon)."]}}